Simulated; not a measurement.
{"formula": "BaY2S4", "space_group": "Pnma", "property": "core-level binding energy in X-ray photoemission", "of": {"line": "Y 3d5/2"}, "method": {"name": "HSE06 without the valence electrons' spin–orbit coupling, with a core electron taken out of one atom in a supercell of 84 atoms, and the valence electrons relaxed (ΔSCF)", "program": "dft", "known_error": "In our tests without moments, this calculation in HSE06 put 15 measured lines of elements past Ti too low by 0.4 to 2.8 eV, so only differences between one element's crystals should be set against measurements."}, "notes": ["The hole leaves the supercell charged. The DFT code adds 0.29 eV for its periodic images, with the electrons' permittivity of 5.3 to 5.6 that it gives in r²SCAN.", "Counted from the valence band's top, an energy tells as much of that top as of the atom's charge, and a spectrum that is counted from the Fermi level would lie higher.", "The sites of Y are numbered as the structure lists them, and a value without a site is the mean over its atoms.", "The energies are the calculation's own, with no measured line to set their scale. In the supercell, the DFT code's search for a lower state of the electrons was off. Satellites, vibrations and surfaces are left out.", "The remaining notes are on the crystal's structure and ground state.", "The gap in r²SCAN+rVV10 is typically 20 to 30% too narrow, by our tests."], "values": {"binding_energy_from_the_valence_band_top_eV": 154.9, "binding_energy_from_the_valence_band_top_by_site_eV": {"Y1": 155.0, "Y2": 154.81}, "counted_from": "the valence band's top"}, "structure": {"cell": {"a": 12.217, "b": 4.031, "c": 14.492}, "sites": [["Ba", "4c", 0.2424, 0.25, 0.1618], ["Y", "4c", 0.0678, 0.25, 0.3916], ["Y", "4c", 0.0788, 0.25, 0.8984], ["S", "4c", 0.0818, 0.25, 0.5774], ["S", "4c", 0.2925, 0.25, 0.8358], ["S", "4c", 0.3748, 0.25, 0.5234], ["S", "4c", 0.478, 0.25, 0.283]], "relaxed_in": "r²SCAN+rVV10", "starting_structure": "a calculated one from the Materials Project"}, "ground_state": {"method": "r²SCAN+rVV10", "program": "dft", "energy_above_hull_meV_per_atom": 0, "magnetic_order": "none"}, "notes_on_the_results": {"notes": ["The same calculation in plain r²SCAN gives a mean of 156.55 eV. Part of that difference is the core's own, and alike in all of the element's crystals."]}, "run_times": {"this_property": ["HSE06 single point (28 atoms, 6 k-points): 22 s on 16 vCPUs (AMD EPYC).", "r²SCAN DFPT permittivity and Born charges with their ground state (28 atoms, 24 k-points, further k-points of its own for the field's response): 65 s on 16 vCPUs (AMD EPYC).", "pydefect, image-charge correction: 3 s on 4 vCPUs (AMD EPYC).", "HSE06 ΔSCF core-level binding energy from a ground state and a spin-polarised core-hole run, 2 runs (84 atoms, 2 k-points): 20 to 24 min each on 32 vCPUs.", "r²SCAN+rVV10 single point (28 atoms, 6 k-points): 12 s on 4 vCPUs (AMD EPYC).", "r²SCAN single point (28 atoms, 6 k-points): 10 s on 4 vCPUs (AMD EPYC).", "r²SCAN ΔSCF core-level binding energy from a ground state and a spin-polarised core-hole run, 2 runs (84 atoms, 2 k-points): 59 to 79 s each on 16 vCPUs (AMD EPYC).", "Together these used 25 vCPU-hours."]}}